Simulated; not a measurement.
{"formula": "BaAg2SiSe4", "space_group": "I-42m", "property": "band gap under pressure", "method": {"name": "r²SCAN+rVV10, from cells of slightly less and more volume with the shape and atoms relaxed, at 0 K", "program": "dft", "known_error": "In our tests of r²SCAN on nine mostly stiff crystals without moments, the gap's dE/d ln V was on average 1.0 eV from the measured one and its dE/dP 7 meV per GPa, though a soft crystal's error per GPa can be many times that."}, "notes": ["The remaining notes are on the crystal's structure and ground state.", "r²SCAN+rVV10 puts Cu's and Ag's filled d levels too high, so such a compound's gap is typically 0.6 to 1.1 eV too narrow, and can close."], "caution": "Some of these results are doubtful; see the notes after them.", "values": {"gap_slope_with_pressure_meV_per_GPa": -16.6, "gap_slope_with_log_volume_eV": 0.75, "least_direct_gap_slope_with_log_volume_eV": 2.92, "hydrostatic_bulk_modulus_GPa": 45.3}, "structure": {"cell": {"a": 7.073, "c": 8.221}, "sites": [["Ag", "4d", 0, 0.5, 0.25], ["Ba", "2a", 0, 0, 0], ["Si", "2b", 0, 0, 0.5], ["Se", "8i", 0.1887, 0.1887, 0.3458]], "relaxed_in": "r²SCAN+rVV10", "starting_structure": "a calculated one from the Open Quantum Materials Database"}, "ground_state": {"method": "r²SCAN+rVV10", "program": "dft", "energy_above_hull_meV_per_atom": 0, "band_gap_eV": 0.67, "magnetic_order": "none"}, "notes_on_the_results": {"notes": ["With 2% less and more volume (steps of 0.02 in ln V), and the shape and atoms relaxed, the pressure changes by +0.94 and −0.87 GPa, which is a bulk modulus of 45.3 GPa. Each 1% of volume changes a by 0.15% and c by 0.70%.", "The r²SCAN+rVV10 gap changes by −14 meV when squeezed and by +16 meV when stretched, so dE/d ln V is 0.75 eV and dE/dP is −16.6 meV per GPa.", "The least direct gap changes by −55 meV when squeezed and by +62 meV when stretched, so its dE/d ln V is 2.92 eV and its dE/dP is −64.4 meV per GPa.", "Its elastic constants didn't settle whether the structure is mechanically stable, and these results are for it with its symmetry kept.", "A slope of under 1 eV in the volume is within the method's error, so even its sign is unsure."]}, "run_times": {"this_property": ["r²SCAN+rVV10 relaxation in a fixed cell, 5 runs (8 atoms, 192 k-points): from 8 s (1 step) to 19 s (3 steps) on 16 vCPUs (AMD EPYC), summing to 64 s.", "r²SCAN+rVV10 single point with band energies, 3 runs (8 atoms, 5×5×5 k-mesh, bands at 37 k-points): 18 to 19 s each on 4 vCPUs (AMD EPYC), summing to 56 s.", "Together these used 21 vCPU-minutes."]}}